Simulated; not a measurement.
{"formula": "V4SnGeN2", "space_group": "P-6m2", "property": "relaxed structure and formation energy", "method": {"name": "r²SCAN", "program": "dft", "known_error": "On magnetic metals in our tests, it missed measured formation enthalpies by 0.08 eV per atom and volumes by 2% on average. Its competing phases and elements may have used any of our builds. Put on one zero, their energies agreed within 0.13 meV per atom in nine of ten, but about one magnetic run in fifty ended in another state."}, "notes": ["A learned potential took the relaxation's first steps, and DFT finished it. No distortion of lower symmetry was looked for, except any that an order of spins or orbitals brings, so the crystal may be unstable against one.", "The values with spin–orbit coupling rest on a further run, with no atom moved and the spins started along c. All the others leave it out.", "The hull is built from a list of measured and predicted phases of these elements, in the same method. Most of those were relaxed by a learned potential and then loosely by DFT, which in a few left the potential's cell as it was.", "In our tests the cohesive energies of 22 transition metals missed by 0.4 eV per atom on average, and a compound carries its elements' errors in proportion.", "The states at the Fermi level are averaged over about 0.1 eV.", "A label such as V1 counts that element's sites, in the structure's order.", "The formation energy is relative to bcc V, grey Sn, diamond Ge and N₂ molecules.", "Our list of phases has no other structure of this formula, so none was compared.", "r²SCAN can give a metal moments that are too large, or that the real one lacks, and can choose the wrong order."], "values": {"formation_energy_eV_per_atom": -0.744, "energy_above_hull_meV_per_atom": 105, "cohesive_energy_eV_per_atom": 5.17, "band_gap_eV": 0.0, "states_at_fermi_level_per_eV_per_atom": 0.66, "unenhanced_sommerfeld_coefficient_mJ_per_K2_per_mol_of_atoms": 1.57, "density_g_per_cm3": 6.85, "volume_Å3_per_atom": 12.81, "magnetic_order": "ferrimagnetic", "kind_of_order_is_decided_in_this_method": true, "net_moment_μB_per_formula_unit": 0.48, "formation_energy_with_spin_orbit_eV_per_atom": -0.744, "band_gap_with_spin_orbit_eV": 0.0, "states_at_fermi_level_with_spin_orbit_per_eV_per_atom": 0.65, "dimensions_of_bonding": 3, "is_polar": false, "nearest_neighbours_Å": {"V–N": 2.03, "V–Ge": 2.67, "V–Sn": 2.87}, "neighbours": {"V1": "3 N at 2.04 Å, 3 Ge at 2.67 Å and 9 V (3 at 2.68 and 6 at 3.07 Å)", "V2": "3 N at 2.03 Å, 9 V (3 at 2.68 and 6 at 3.07 Å) and 3 Sn at 2.87 Å", "Sn": "6 V at 2.87 Å and 6 Sn at 3.07 Å [anticuboctahedron]", "Ge": "6 V at 2.67 Å and 6 Ge at 3.07 Å", "N": "6 V (3 at 2.03 and 3 at 2.04 Å) [NV₆ octahedron, angles 82 to 98°]"}, "lowest_mixture_of_other_formulas": [{"formula": "V10Ge6N", "space_group": "P-31m", "share_of_atoms": 0.354, "formation_energy_eV_per_atom": -0.543, "structure_is_by_analogy": true}, {"formula": "VN", "space_group": "P-6m2", "share_of_atoms": 0.333, "formation_energy_eV_per_atom": -1.355, "structure_is_from": "the Materials Project"}, {"formula": "V2N", "space_group": "P-31m", "share_of_atoms": 0.188, "formation_energy_eV_per_atom": -1.094, "structure_is_from": "the Materials Project"}, {"formula": "Sn", "share_of_atoms": 0.125}], "energy_above_that_mixture_meV_per_atom": 105}, "structure": {"cell": {"a": 3.071, "c": 12.547}, "sites": [["V", "2g", 0, 0, 0.3404], ["V", "2h", "1/3", "2/3", 0.1803], ["Sn", "1a", 0, 0, 0], ["Ge", "1d", "1/3", "2/3", 0.5], ["N", "2i", "2/3", "1/3", 0.2595]], "relaxed_in": "r²SCAN", "before_relaxation": {"source": "a calculated one from the Open Quantum Materials Database", "space_group": "P-6m2", "cell": {"a": 3.043, "c": 12.437}, "sites": [["V", "2g", 0, 0, 0.3438], ["V", "2h", "1/3", "2/3", 0.1825], ["Sn", "1a", 0, 0, 0], ["Ge", "1d", "1/3", "2/3", 0.5], ["N", "2i", "2/3", "1/3", 0.2607]]}}, "notes_on_the_results": {"notes": ["Through its 3 N, each V shares edges with 3 V, and corners with 9 V (V–N–V 97 to 179°). That count leaves out Sn and Ge."]}, "run_times": {"relaxation_and_ground_state": ["The learned potential PET-OMat, first guess at the structure, which DFT may not use (8 atoms): 15 s on 4 vCPUs (AMD EPYC).", "r²SCAN single point (8 atoms, 128 k-points, spin-polarised): 2.1 min on 4 vCPUs (Intel Xeon).", "r²SCAN relaxation, 2 runs (spin-polarised): 15 s (16 atoms, 288 k-points, 6 steps) and 35 s (8 atoms, 432 k-points, 7 steps) on 16 vCPUs.", "r²SCAN single point, 9 runs (8 atoms): from 16 s (676 k-points, light settings) to 63 s (676 k-points, spin-polarised, light settings) on 4 vCPUs (Intel Xeon), summing to 6.3 min.", "r²SCAN single point, 9 runs (16 atoms, spin-polarised): from 14 s to 4.2 min (both of those: 392 k-points, light settings) on 16 vCPUs, summing to 7.9 min.", "r²SCAN single point with band energies (8 atoms, 1,024 k-points, bands at 204 k-points, spin-polarised): 28 s on 16 vCPUs (Intel Xeon).", "r²SCAN single point with density of states (8 atoms, 300 k-points, 2,400-point k-mesh for the density of states, spin-polarised): 31 s on 16 vCPUs (Intel Xeon).", "r²SCAN+SOC single point with density of states (8 atoms, 300 k-points, 2,400-point k-mesh for the density of states): 59 s on 16 vCPUs (Intel Xeon).", "Together these used 3.4 vCPU-hours."]}}